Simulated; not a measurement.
{"formula": "Pt2NiGe", "space_group": "Fmmm", "property": "surface energy and work function", "of": {"face": "(0 0 1)", "termination": "half a plane of Pt, with Ge at 0.13 Å beneath it as cut"}, "method": {"name": "r²SCAN on a slab", "program": "dft", "known_error": "In our r²SCAN tests, work functions were 0.2 eV too low on average and up to 0.7 (37 faces of 16 crystals), and five elements' mean surface energies within 21% of measurement; compounds' are untested."}, "notes": ["The slab has no spin, so any moment that Ni would take up at the face is left out.", "The surface stress is rough: in our test on one face of a metal, it went from 0.8 to 1.9 N/m with the mesh and the thickness.", "The cut leaves half of one plane on each side, and a face that ends in a whole plane can have very different values.", "The cut breaks 28.3 Pt–Ge (2.54 to 2.66 Å), 14.1 Pt–Ni (2.72 Å) and 14.1 Pt–Pt (2.77 Å) bonds per nm², for the two new faces together.", "The slab is bare and stoichiometric. A learned potential (PET-OMat) chose its cut and starting positions, from which r²SCAN relaxed it. A reconstruction may have been missed, and no other thickness was tried.", "The values leave out spin–orbit coupling."], "structure": {"cell": {"a": 7.366, "b": 7.679, "c": 7.848}, "sites": [["Pt", "8f", 0.25, 0.25, 0.25], ["Pt", "8g", 0.1964, 0, 0], ["Ni", "8h", 0, 0.3025, 0], ["Ge", "8i", 0, 0, 0.2661]], "relaxed_in": "r²SCAN", "starting_structure": "a calculated one from the Materials Project", "slab": {"atoms": 48, "thickness_A": 11.8, "surface_cell": {"a": 7.37, "b": 7.68, "gamma": 90.0}}}, "values": {"surface_energy_J_per_m2": 1.94, "work_function_eV": 4.74, "tensile_surface_stress_averaged_over_directions_N_per_m": 1.7, "outer_atoms_move_out_from_slab_middle_A": {"Pt": -0.29}}, "ground_state": {"method": "r²SCAN", "program": "dft", "energy_above_hull_meV_per_atom": 16, "magnetic_order": "none"}, "notes_on_the_results": {"notes": ["Another cut of this face gives 2.0 J/m², as the mean of its two sides."]}, "run_times": {"this_property": ["The learned potential PET-OMat, first guess at the structure, which DFT may not use (8 atoms): 12 s on 4 vCPUs (AMD EPYC).", "The learned potential PET-OMat, screening and relaxations of candidate slabs, 3 runs (at most 112 atoms): from 44 s (1 face) to 3.0 min (12 faces) on 16 vCPUs, summing to 4.6 min.", "r²SCAN relaxation in a fixed cell, 6 runs (cell with vacuum): from 23 s (24 atoms, 49 k-points, 4 steps) to 45 s (48 atoms, 25 k-points, 5 steps) on 16 vCPUs, summing to 3.6 min.", "r²SCAN single point, 3 runs: from 97 s (8 atoms, 1,815 k-points) to 2.8 min (24 atoms, 121 k-points, cell with vacuum) on 4 vCPUs (AMD EPYC), summing to 6.6 min.", "r²SCAN single point, 8 runs: from 22 s (8 atoms, 2,057 k-points) to 89 s (48 atoms, 64 k-points, cell with vacuum) on 16 vCPUs (AMD EPYC), summing to 5.6 min.", "Together these used 4.1 vCPU-hours.", "These runs were for 6 cuts of its faces together."]}}